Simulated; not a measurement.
{"formula": "YIrSn2", "space_group": "Cmcm", "property": "relaxed structure and formation energy", "method": {"name": "r²SCAN", "program": "our DFT code", "known_error": "On alloys and other crystals with few anions or none in our tests, it missed measured formation enthalpies by 0.05 eV per atom and volumes by 1.5% on average. Its competing phases and elements may have used any of our builds. Put on one zero, their energies agreed within 0.13 meV per atom in nine of ten, but about one magnetic run in fifty ended in another state."}, "notes": ["A learned potential took the relaxation's first steps, and DFT finished it. No distortion of lower symmetry was looked for, except any that an order of spins or orbitals brings, so the crystal may be unstable against one.", "The values with spin–orbit coupling rest on a further run, with no atom moved. All the others leave it out. In our tests on six compounds, our DFT code and VASP differed by 0.01 eV per atom on average in the coupling's effect on the formation energy.", "The hull is built from a list of measured and predicted phases of these elements, in the same method. Most of those were relaxed by a learned potential and then loosely by DFT, which in a few left the potential's cell as it was.", "In our tests the cohesive energies of 22 transition metals missed by 0.4 eV per atom on average, and a compound carries its elements' errors in proportion.", "The states at the Fermi level are averaged over about 0.1 eV.", "The formation energy is relative to hcp Y (ferromagnetic in r²SCAN, unlike the real metal; the moments lower that metal by about 40 meV per Y atom), fcc Ir and grey Sn.", "r²SCAN puts grey tin, the reference for Sn, about 0.1 eV per atom too far below white tin, the metal (against the real difference in Mehl et al., arXiv:2010.07168). So a metal's formation energy can be about 0.1 eV too high for each Sn atom, as our fit to measured intermetallics also finds, with a wide scatter. That changes its energy above the hull only where elemental Sn is a competing phase."], "structure": {"cell": {"a": 4.384, "b": 10.763, "c": 7.409}, "sites": [["Y", "4c", 0, 0.0736, 0.25], ["Ir", "4c", 0, 0.7973, 0.25], ["Sn", "8f", 0, 0.3596, 0.0434]], "relaxed_in": "r²SCAN", "before_relaxation": {"source": "a calculated one from the Alexandria database", "space_group": "Cmcm", "cell": {"a": 4.397, "b": 10.8, "c": 7.484}, "sites": [["Y", "4c", 0, 0.0729, 0.25], ["Ir", "4c", 0, 0.7952, 0.25], ["Sn", "8f", 0, 0.3607, 0.0432]]}}, "values": {"formation_energy_eV_per_atom": -0.688, "energy_above_hull_meV_per_atom": 33, "cohesive_energy_eV_per_atom": 5.13, "band_gap_eV": 0.0, "states_at_fermi_level_per_eV_per_atom": 0.41, "unenhanced_sommerfeld_coefficient_mJ_per_K2_per_mol_of_atoms": 0.97, "density_g_per_cm3": 9.85, "volume_Å3_per_atom": 21.85, "magnetic_order": "none", "formation_energy_with_spin_orbit_eV_per_atom": -0.678, "band_gap_with_spin_orbit_eV": 0.0, "states_at_fermi_level_with_spin_orbit_per_eV_per_atom": 0.43, "dimensions_of_bonding": 3, "is_polar": false, "nearest_neighbours_Å": {"Ir–Sn": 2.75, "Y–Ir": 2.97}, "neighbours": {"Y": "3 Ir (1 at 2.97 and 2 at 3.26 Å) and 10 Sn (4 at 3.17, 2 at 3.44 and 4 at 3.53 Å)", "Ir": "6 Sn (2 at 2.75 and 4 at 2.76 Å) and 3 Y (1 at 2.97 and 2 at 3.26 Å)", "Sn": "3 Ir (1 at 2.75 and 2 at 2.76 Å), 4 Sn (1 at 3.06, 1 at 3.09 and 2 at 3.28 Å) and 5 Y (2 at 3.17, 1 at 3.44 and 2 at 3.53 Å)"}, "lowest_mixture_of_other_formulas": [{"formula": "Y7Ir6Sn23", "space_group": "P-3m1", "share_of_atoms": 0.474, "formation_energy_eV_per_atom": -0.576, "structure_is_by_analogy": true}, {"formula": "YIrSn", "space_group": "P-62m", "share_of_atoms": 0.395, "formation_energy_eV_per_atom": -0.91, "structure_is_by_analogy": true}, {"formula": "Y2Ir3Sn5", "space_group": "Cmc2_1", "share_of_atoms": 0.132, "formation_energy_eV_per_atom": -0.681, "structure_is_by_analogy": true}], "energy_above_that_mixture_meV_per_atom": 33}, "notes_on_the_results": {"notes": ["Another structure of this formula, one built by analogy with a form of YIrGe₂, in space group Immm, lies 1 meV per atom below the crystal, which counts as a tie, and its volume is about 5% larger.", "No lower state came from starting with parallel or opposed spins."]}, "run_times": {"relaxation_and_ground_state": ["The learned potential PET-MAD, first guess at the structure, which DFT may not use (8 atoms): 17 s on 4 vCPUs (AMD EPYC).", "Our DFT code, r²SCAN single point, 8 runs (8 atoms): from 10 s (240 k-points, light settings) to 23 s (240 k-points, spin-polarised, light settings) on 4 vCPUs (AMD EPYC), summing to 2.1 min.", "Our DFT code, r²SCAN single point, 4 runs (16 atoms, spin-polarised, light settings): from 13 s (120 k-points) to 20 s (128 k-points) on 16 vCPUs (AMD EPYC), summing to 65 s.", "Our DFT code, r²SCAN relaxation (8 atoms, 240 k-points, 6 steps): 8 s on 16 vCPUs (AMD EPYC).", "Our DFT code, r²SCAN single point with band energies (8 atoms, 300 k-points, bands at 244 k-points): 9 s on 16 vCPUs (AMD EPYC).", "Our DFT code, r²SCAN single point with density of states (8 atoms, 108 k-points, 864-point k-mesh for the density of states): 20 s on 4 vCPUs (AMD EPYC).", "Our DFT code, r²SCAN+SOC single point with density of states (8 atoms, 108 k-points, 864-point k-mesh for the density of states): 22 s on 16 vCPUs (AMD EPYC).", "Together these used 39 vCPU-minutes."]}}